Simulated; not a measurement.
{"material": "Pd(001) on Al₂O₃(100) (β-gallia structure)", "family": "metal films on oxides and halides", "design": {"metal": "Pd(001)", "substrate": "theta-Al2O3(100)"}, "interface": "Pd(001) on Al₂O₃(100) (β-gallia structure)", "metal_structure": "fcc", "model": "A clean film on a clean face, at 0 K. It is strained to a common cell with at least six of its atoms to a layer, and never to a smaller one or a multiple of that, even where the two lattices match, so it usually meets the face at many different sites. The work of adhesion is the work to part them, or twice the metal's surface energy if that is less. The contact angle follows from it by the Young–Dupré equation.", "method": "r²SCAN+rVV10 with PAW at 450 eV, in the DFT code. The learned potential PET-MAD searched for the face's reconstruction and the film's placing, and DFT relaxed the lowest that it found, with the ceramic's lower half held and the film's outer layers rigid. There is no dipole correction. Each material's crystal and surface energy, and an insulator's band edges, were calculated once beforehand, and aren't among this design's timed runs.", "check_against_measurements": {"summary": "The work of adhesion was compared with published wetting, mostly read at second hand (Harding 1970, Ogino 1973, Li 1992, Gladkikh 2015, and others). Nearly all is of liquid drops, whose works were divided by 0.78, the median ratio of the liquids' measured tensions to the calculated surface energies. On 46 pairs, changes were 0.73 J/m² off, against 0.84 for predicting none, but changes of substrate alone were no better than predicting none, and Fe, Co and Ni on silica came out about 1 J/m² too low. So the least change is supported only for a change of metal. A single contact angle, fitted to all pairs, does better, at 0.60. Pairs that reacted in the laboratory were left out, though some are allowed here, such as Ti on MgO. The angle was not scored, and the height and the barrier are unchecked. Three pairs that were found later, on Y₂O₃ and BaTiO₃, were missed by 0.4 to 0.6 J/m², and leave those figures nearly as they are. Only 16 of the listed crystals were compared, so the rest are unchecked, as are films of Sb, Bi and compounds.", "properties": {"work of adhesion": {"bar": "missed, with an error in a change of 0.73 J/m² where at most 0.45 was allowed, and 73% of signs right where 80% were needed", "least_change_taken_as_resolved": "0.8 J/m²"}}, "failed": {"a work of adhesion's change between two substrates": "an error in a change of 0.68 J/m², against a bar of 0.45 and 0.60 for predicting no change"}}, "work_of_adhesion_J_per_m2": 0.86, "work_to_part_J_per_m2": 0.86, "work_to_part_before_sides_relax_J_per_m2": 0.98, "work_to_part_by_PET_MAD_J_per_m2": 0.43, "given_back_as_sides_relax_J_per_m2": {"film": 0.02, "ceramic": 0.09}, "contact_angle_degrees": 126, "metal_surface_energy_J_per_m2": 2.1, "ceramic_surface_energy_mean_of_both_faces_J_per_m2": 1.01, "first_layer_above_highest_ceramic_atom_angstrom": 2.37, "first_layer_to_nearest_ceramic_atom": {"Pd–O": {"least_angstrom": 2.41, "mean_angstrom": 2.67, "film_atoms": 9, "film_atoms_near_the_least": 5, "near_means_within_angstrom": 0.35}, "Pd–Al": {"least_angstrom": 2.61, "mean_angstrom": 3.07, "film_atoms": 9, "film_atoms_near_the_least": 3, "near_means_within_angstrom": 0.35}}, "in_the_top_angstrom_of_a_cell_of_the_bare_face": "2 O and 2 Al", "area_angstrom2": 65.2, "film_principal_strains": [-0.0048, -0.0387], "angle_as_laid_between_film_shortest_in_plane_bond_and_face_shortest_repeat_degrees": 44.0, "k_mesh": [3, 3, 1], "electron_barrier_with_HSE06_edges_eV": 3.11, "ceramic_HSE06_gap_on_its_mesh_eV": 6.62, "barrier_range_over_the_middle_atoms_eV": 0.22, "barrier_definition": "The bulk's HSE06 conduction edge, lined up on the electrostatic potential at the slab's middle atoms, less the slab's r²SCAN+rVV10 Fermi level. The range is the span of those atoms' line-ups. That span is between single sites of a thin, relaxed slab, and isn't the mean's error. In 173 test designs the innermost atoms alone moved the mean by at most about 0.25 eV.", "bulk_HSE06_and_r2SCAN_edges_seconds_on_16_CPUs": 48, "crystals": ["Al₂O₃ is indexed in C2/m, with a = 11.780 Å, b = 2.905 Å, c = 5.611 Å, β = 104.1°, as DFT relaxed it. It started from the Crystallography Open Database's entry 1200005, which PET-MAD relaxed first."], "structure_relaxed_by_PET_MAD": {"cell_angstrom": [[5.81, 5.611, 0.0], [-5.81, 5.611, 0.0], [0.0, 0.0, 29.045]], "elements": ["O", "O", "O", "O", "O", "O", "O", "O", "Al", "Al", "Al", "Al", "Al", "Al", "Al", "Al", "O", "O", "O", "O", "O", "O", "O", "O", "Al", "Al", "Al", "Al", "Al", "Al", "Al", "Al", "O", "O", "O", "O", "O", "O", "O", "O", "O", "O", "O", "O", "O", "O", "O", "O", "Al", "Al", "Al", "Al", "Al", "Al", "Al", "Al", "O", "O", "O", "O", "O", "O", "O", "O", "Al", "Al", "Al", "Al", "Al", "Al", "Al", "Al", "O", "O", "O", "O", "O", "O", "O", "O", "Pd", "Pd", "Pd", "Pd", "Pd", "Pd", "Pd", "Pd", "Pd", "Pd", "Pd", "Pd", "Pd", "Pd", "Pd", "Pd", "Pd", "Pd", "Pd", "Pd", "Pd", "Pd", "Pd", "Pd", "Pd", "Pd", "Pd", "Pd", "Pd", "Pd", "Pd", "Pd", "Pd", "Pd", "Pd", "Pd"], "positions_angstrom": [[-2.905, 8.298, 5.5], [0.0, 2.686, 5.5], [-0.0, 8.298, 5.5], [2.905, 8.298, 5.5], [-2.905, 5.85, 5.529], [0.0, 0.238, 5.529], [-0.0, 5.85, 5.529], [2.905, 5.85, 5.529], [-1.452, 7.078, 5.748], [1.452, 1.467, 5.748], [1.452, 7.078, 5.748], [-1.452, 1.467, 5.748], [2.905, 4.261, 6.349], [-0.0, 4.261, 6.349], [-0.0, 9.872, 6.349], [-2.905, 4.261, 6.349], [4.357, 4.24, 7.364], [1.452, 4.24, 7.364], [-4.357, 4.24, 7.364], [-1.453, 4.24, 7.364], [-1.453, 7.108, 7.562], [1.452, 1.496, 7.562], [1.452, 7.108, 7.562], [-1.453, 1.496, 7.562], [-2.905, 7.07, 8.522], [-0.0, 1.459, 8.522], [-0.0, 7.07, 8.522], [2.905, 7.07, 8.522], [4.357, 4.338, 9.262], [1.452, 4.338, 9.262], [-4.357, 4.338, 9.262], [-1.452, 4.338, 9.262], [2.905, 5.516, 9.298], [0.0, 5.516, 9.298], [0.0, 11.127, 9.298], [-2.905, 5.516, 9.298], [2.905, 2.982, 9.436], [-0.0, 2.982, 9.436], [-0.0, 8.594, 9.436], [-2.905, 2.982, 9.436], [-1.455, 9.77, 11.201], [1.447, 4.17, 11.208], [1.46, 9.773, 11.203], [-1.447, 4.173, 11.21], [-1.447, 7.248, 11.33], [1.459, 1.648, 11.322], [1.449, 7.251, 11.327], [-1.454, 1.652, 11.321], [2.91, 2.818, 11.365], [0.003, 2.824, 11.364], [0.001, 8.426, 11.366], [-2.907, 2.82, 11.365], [-1.439, 5.697, 12.138], [-4.338, 5.699, 12.105], [1.442, 5.698, 12.129], [4.353, 5.7, 12.096], [-2.897, 5.666, 13.116], [0.004, 0.049, 13.059], [0.004, 5.669, 13.153], [2.905, 5.663, 13.092], [2.91, 2.909, 13.264], [0.003, 2.936, 13.261], [0.002, 8.504, 13.268], [-2.906, 2.92, 13.263], [-1.45, 8.504, 14.253], [1.455, 2.891, 14.247], [1.454, 8.504, 14.254], [-1.451, 2.889, 14.244], [-2.927, 5.688, 14.963], [-0.0, 0.079, 14.884], [0.013, 5.685, 15.015], [2.934, 5.688, 14.93], [-1.466, 6.943, 15.141], [-4.381, 6.929, 15.071], [1.489, 6.94, 15.128], [4.376, 6.923, 15.052], [4.378, 4.459, 15.091], [1.491, 4.439, 15.148], [-4.382, 4.455, 15.103], [-1.466, 4.433, 15.161], [0.208, 13.01, 17.545], [2.224, 11.238, 17.601], [-1.693, 14.938, 17.471], [-1.819, 11.233, 17.559], [0.212, 9.452, 17.564], [-3.745, 13.121, 17.485], [2.034, 14.984, 17.499], [4.088, 13.176, 17.467], [0.146, 16.874, 17.65], [0.174, 14.958, 19.585], [2.133, 13.132, 19.549], [4.059, 11.247, 19.594], [-1.757, 13.11, 19.519], [0.191, 11.239, 19.614], [2.144, 9.35, 19.555], [-3.698, 11.246, 19.591], [-1.765, 9.369, 19.532], [0.178, 7.533, 19.586], [0.184, 13.112, 21.599], [2.12, 11.242, 21.599], [-1.752, 14.983, 21.599], [-1.752, 11.242, 21.599], [0.184, 9.371, 21.599], [-3.689, 13.112, 21.599], [2.12, 14.983, 21.599], [4.057, 13.112, 21.599], [0.184, 16.853, 21.599], [0.184, 14.983, 23.545], [2.12, 13.112, 23.545], [4.057, 11.242, 23.545], [-1.752, 13.112, 23.545], [0.184, 11.242, 23.545], [2.12, 9.371, 23.545], [-3.689, 11.242, 23.545], [-1.752, 9.371, 23.545], [0.184, 7.501, 23.545]]}, "structure_relaxed_by_DFT": {"cell_angstrom": [[5.81, 5.611, 0.0], [-5.81, 5.611, 0.0], [0.0, 0.0, 29.045]], "elements": ["O", "O", "O", "O", "O", "O", "O", "O", "Al", "Al", "Al", "Al", "Al", "Al", "Al", "Al", "O", "O", "O", "O", "O", "O", "O", "O", "Al", "Al", "Al", "Al", "Al", "Al", "Al", "Al", "O", "O", "O", "O", "O", "O", "O", "O", "O", "O", "O", "O", "O", "O", "O", "O", "Al", "Al", "Al", "Al", "Al", "Al", "Al", "Al", "O", "O", "O", "O", "O", "O", "O", "O", "Al", "Al", "Al", "Al", "Al", "Al", "Al", "Al", "O", "O", "O", "O", "O", "O", "O", "O", "Pd", "Pd", "Pd", "Pd", "Pd", "Pd", "Pd", "Pd", "Pd", "Pd", "Pd", "Pd", "Pd", "Pd", "Pd", "Pd", "Pd", "Pd", "Pd", "Pd", "Pd", "Pd", "Pd", "Pd", "Pd", "Pd", "Pd", "Pd", "Pd", "Pd", "Pd", "Pd", "Pd", "Pd", "Pd", "Pd"], "positions_angstrom": [[-2.905, 8.298, 5.5], [0.0, 2.686, 5.5], [0.0, 8.298, 5.5], [2.905, 8.298, 5.5], [-2.905, 5.85, 5.529], [0.0, 0.238, 5.529], [0.0, 5.85, 5.529], [2.905, 5.85, 5.529], [-1.452, 7.078, 5.748], [1.452, 1.467, 5.748], [1.452, 7.078, 5.748], [-1.452, 1.467, 5.748], [2.905, 4.261, 6.349], [-0.0, 4.261, 6.349], [-0.0, 9.872, 6.349], [-2.905, 4.261, 6.349], [4.357, 4.24, 7.364], [1.452, 4.24, 7.364], [-4.357, 4.24, 7.364], [-1.453, 4.24, 7.364], [-1.453, 7.108, 7.562], [1.452, 1.496, 7.562], [1.452, 7.108, 7.562], [-1.453, 1.496, 7.562], [-2.905, 7.07, 8.522], [-0.0, 1.459, 8.522], [-0.0, 7.07, 8.522], [2.905, 7.07, 8.522], [4.357, 4.338, 9.262], [1.452, 4.338, 9.262], [-4.357, 4.338, 9.262], [-1.452, 4.338, 9.262], [2.905, 5.516, 9.298], [0.0, 5.516, 9.298], [0.0, 11.127, 9.298], [-2.905, 5.516, 9.298], [2.905, 2.982, 9.436], [0.0, 2.982, 9.436], [0.0, 8.594, 9.436], [-2.905, 2.982, 9.436], [-1.455, 9.768, 11.192], [1.448, 4.168, 11.198], [1.458, 9.771, 11.193], [-1.449, 4.171, 11.2], [-1.449, 7.246, 11.318], [1.458, 1.646, 11.31], [1.448, 7.249, 11.316], [-1.455, 1.649, 11.308], [2.908, 2.815, 11.37], [0.001, 2.82, 11.368], [-0.0, 8.423, 11.37], [-2.908, 2.817, 11.369], [-1.444, 5.698, 12.134], [-4.342, 5.699, 12.1], [1.44, 5.698, 12.123], [4.35, 5.7, 12.091], [-2.9, 5.666, 13.101], [0.002, 0.049, 13.042], [0.001, 5.669, 13.133], [2.902, 5.664, 13.076], [2.908, 2.91, 13.246], [0.002, 2.936, 13.242], [0.0, 8.507, 13.249], [-2.907, 2.921, 13.244], [-1.452, 8.508, 14.241], [1.454, 2.894, 14.234], [1.453, 8.507, 14.24], [-1.452, 2.893, 14.231], [-2.929, 5.691, 14.954], [-0.003, 0.083, 14.869], [0.009, 5.689, 14.998], [2.929, 5.693, 14.918], [-1.469, 6.943, 15.103], [-4.387, 6.928, 15.037], [1.486, 6.94, 15.088], [4.376, 6.922, 15.016], [4.377, 4.467, 15.059], [1.488, 4.445, 15.112], [-4.389, 4.46, 15.074], [-1.47, 4.44, 15.124], [0.194, 13.068, 17.502], [2.164, 11.242, 17.549], [-1.736, 14.971, 17.424], [-1.789, 11.239, 17.506], [0.193, 9.404, 17.518], [-3.738, 13.097, 17.445], [2.064, 15.0, 17.451], [4.066, 13.132, 17.423], [0.147, 16.862, 17.607], [0.167, 14.959, 19.52], [2.127, 13.134, 19.487], [4.04, 11.244, 19.523], [-1.769, 13.118, 19.465], [0.178, 11.244, 19.535], [2.131, 9.349, 19.492], [-3.694, 11.246, 19.521], [-1.773, 9.367, 19.475], [0.166, 7.528, 19.52], [0.175, 13.113, 21.511], [2.112, 11.243, 21.511], [-1.761, 14.984, 21.511], [-1.761, 11.243, 21.511], [0.175, 9.372, 21.511], [-3.698, 13.113, 21.511], [2.112, 14.984, 21.511], [4.048, 13.113, 21.511], [0.175, 16.854, 21.511], [0.175, 14.984, 23.456], [2.112, 13.113, 23.456], [4.048, 11.243, 23.456], [-1.761, 13.113, 23.456], [0.175, 11.243, 23.456], [2.112, 9.372, 23.456], [-3.698, 11.243, 23.456], [-1.761, 9.372, 23.456], [0.175, 7.502, 23.456]]}, "run_times": ["search of a film's placings with PET-MAD (116 atoms): 73 s on 16 vCPUs (AMD EPYC).", "r²SCAN+rVV10 relaxation of a slab, 5 runs (36 to 116 atoms): 51 to 335 s each on 16 vCPUs (AMD EPYC, Intel Xeon).", "r²SCAN+rVV10 levels of a slab (116 atoms): 169 s on 16 vCPUs (Intel Xeon)."]}